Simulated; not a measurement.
{"formula": "Ag2Mo2O7", "space_group": "P-1", "property": "surface energy and band edges", "of": {"face": "(0 1 0)", "termination": "O, with O at 0.28 Å and Ag at 1.28 Å beneath it as cut"}, "method": {"name": "r²SCAN on a slab, with HSE06 for the band edges that are marked so", "program": "dft", "known_error": "In our tests on ten faces, ionisation energies were on average 0.4 eV off in HSE06 and 0.8 in r²SCAN, and up to 1.1 and 1.7 too low (MgO), and seven faces' affinities 0.3 and 0.4 eV off on average, and up to 0.9 and 1.2; the surface energy is untested."}, "notes": ["The cut parts a slightly buckled plane of atoms, and a face that ends in the whole plane can have very different values.", "The slab is bare and stoichiometric. A learned potential (PET-OMat) chose its cut and starting positions, from which r²SCAN relaxed it, with its middle held. A reconstruction may have been missed.", "The remaining notes are on the crystal's structure and ground state.", "r²SCAN puts Cu's and Ag's filled d levels too high, so such a compound's gap is typically 0.8 to 1.5 eV too narrow, and can close."], "values": {"surface_energy_J_per_m2": 0.32, "ionisation_energy_eV": 7.3, "electron_affinity_eV": 5.27, "ionisation_energy_hse06_eV": 8.05, "electron_affinity_hse06_eV": 4.96, "gap_at_face_eV": 2.03, "tensile_surface_stress_averaged_over_directions_N_per_m": 1.0, "outer_atoms_move_out_from_slab_middle_A": {"O": 0.1}}, "structure": {"cell": {"a": 6.07, "b": 7.523, "c": 7.672, "alpha": 111.51, "beta": 92.5, "gamma": 113.14}, "sites": [["Ag", "2i", 0.2061, 0.2135, 0.2255], ["Ag", "2i", 0.2266, 0.7286, 0.5428], ["Mo", "2i", 0.2408, 0.7295, 0.0433], ["Mo", "2i", 0.3293, 0.3247, 0.7472], ["O", "2i", 0.075, 0.3789, 0.8928], ["O", "2i", 0.1388, 0.7502, 0.8383], ["O", "2i", 0.1669, 0.0537, 0.6667], ["O", "2i", 0.2501, 0.3902, 0.5647], ["O", "2i", 0.3571, 0.6409, 0.2682], ["O", "2i", 0.374, 0.9904, 0.2174], ["O", "2i", 0.4955, 0.3347, 0.0329]], "relaxed_in": "r²SCAN", "starting_structure": "a measured one from the Crystallography Open Database", "slab": {"atoms": 66, "thickness_A": 18.9, "surface_cell": {"a": 6.07, "b": 7.67, "gamma": 87.5}}}, "ground_state": {"method": "r²SCAN", "program": "dft", "energy_above_hull_meV_per_atom": 0, "magnetic_order": "none"}, "notes_on_the_results": {"notes": ["The cut breaks 12.9 Ag–O (2.27 to 2.54 Å) bonds per nm², besides 4.3 Ag–O (2.77 Å) contacts, for the two new faces together.", "Another cut of this face gives 0.39 J/m²."]}, "run_times": {"this_property": ["The learned potential PET-OMat, first guess at the structure, which DFT may not use (22 atoms): 13 s on 4 vCPUs (Intel Xeon).", "The learned potential PET-OMat, screening and relaxations of candidate slabs, 4 runs: from 2.7 min (at most 128 atoms, 1 face) to 19 min (at most 128 atoms, 16 faces) on 16 vCPUs (AMD EPYC), summing to 31 min.", "r²SCAN relaxation in a fixed cell, 10 runs (cell with vacuum): from 27 s (44 atoms, 9 k-points, 7 steps) to 78 s (110 atoms, 6 k-points, 8 steps) on 16 vCPUs (AMD EPYC), summing to 7.9 min.", "r²SCAN single point, 14 runs: from 7 s (22 atoms, 48 k-points) to 45 s (110 atoms, 9 k-points, cell with vacuum) on 16 vCPUs (AMD EPYC), summing to 5.0 min.", "r²SCAN single point, 3 runs (44 atoms, 4 k-points, cell with vacuum): 26 to 32 s each on 4 vCPUs (AMD EPYC), summing to 87 s.", "r²SCAN single point with band energies, 5 runs (bands at 20 k-points, cell with vacuum): from 44 s (66 atoms, 12 k-points) to 95 s (110 atoms, 9 k-points) on 16 vCPUs (AMD EPYC), summing to 5.1 min.", "r²SCAN single point with band energies (22 atoms, 36 k-points, bands at 1 k-point): 18 s on 4 vCPUs (AMD EPYC).", "HSE06 single point with band energies (22 atoms, 36 k-points, bands at 2 k-points): 33 s on 16 vCPUs (AMD EPYC).", "HSE06 single point, 4 runs (4 k-points, cell with vacuum): from 26 s (44 atoms) to 73 s (66 atoms) on 16 vCPUs (AMD EPYC), summing to 3.0 min.", "Together these used 14 vCPU-hours.", "These runs were for 5 cuts of its faces together."]}}